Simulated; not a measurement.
{"formula": "Sr5Mg18Si13", "space_group": "P-62m", "property": "electric field gradients and quadrupole couplings", "method": {"name": "r²SCAN", "program": "dft", "known_error": "In our tests on 74 crystals, 83 quadrupole couplings of various elements lay typically 10% from the measured ones, and within 25% four times in five, though small ones can be far off."}, "notes": ["The gradients are for atoms at rest. Vzz is the tensor's principal value of largest size. A coupling is the size of eQVzz/h, for the isotope's tabulated quadrupole moment Q (Stone, IAEA, INDC(NDS)-0833, 2021). A site's number counts its element's sites in the structure's order."], "values": {"sites": {"Sr1": {"Vzz_1e21_V_per_m2": -3.1, "asymmetry": 0.0, "isotope": "87Sr", "quadrupole_coupling_size_MHz": 22.8, "highest_NQR_line_MHz": 3.81}, "Sr2": {"Vzz_1e21_V_per_m2": -1.76, "asymmetry": 0.42, "isotope": "87Sr", "quadrupole_coupling_size_MHz": 13.0, "highest_NQR_line_MHz": 2.13}, "Mg1": {"Vzz_1e21_V_per_m2": -0.92, "asymmetry": 0.16, "Vzz_axis": "at right angles to c (towards a neighbouring Si)", "isotope": "25Mg", "quadrupole_coupling_size_MHz": 4.45, "highest_NQR_line_MHz": 1.33}, "Mg2": {"Vzz_1e21_V_per_m2": 0.56, "asymmetry": 0.01, "Vzz_axis": "along c", "isotope": "25Mg", "quadrupole_coupling_size_MHz": 2.71, "highest_NQR_line_MHz": 0.813}, "Mg3": {"Vzz_1e21_V_per_m2": 0.25, "asymmetry": 0.68, "Vzz_axis": "at right angles to c (towards a neighbouring Si)", "isotope": "25Mg", "quadrupole_coupling_size_MHz": 1.19, "highest_NQR_line_MHz": 0.333}, "Mg4": {"Vzz_1e21_V_per_m2": 0.47, "asymmetry": 0.54, "Vzz_axis": "along c", "isotope": "25Mg", "quadrupole_coupling_size_MHz": 2.26, "highest_NQR_line_MHz": 0.645}, "Si1": {"Vzz_1e21_V_per_m2": -2.55, "asymmetry": 0.0}, "Si2": {"Vzz_1e21_V_per_m2": 0.6, "asymmetry": 0.64}, "Si3": {"Vzz_1e21_V_per_m2": 3.16, "asymmetry": 0.21}, "Si4": {"Vzz_1e21_V_per_m2": -0.65, "asymmetry": 0.58}}}, "structure": {"cell": {"a": 14.383, "c": 4.381}, "sites": [["Sr", "2c", "1/3", "2/3", 0], ["Sr", "3g", 0.1739, 0, 0.5], ["Mg", "3f", 0.5553, 0, 0], ["Mg", "3g", 0.7198, 0, 0.5], ["Mg", "6j", 0.1765, 0.8034, 0], ["Mg", "6k", 0.1229, 0.4804, 0.5], ["Si", "1a", 0, 0, 0], ["Si", "3f", 0.3646, 0, 0], ["Si", "3f", 0.834, 0, 0], ["Si", "6k", 0.1674, 0.6877, 0.5]], "relaxed_in": "r²SCAN", "starting_structure": "a guess, made by putting other elements into another crystal's structure, and relaxing or resizing it with learned potentials"}, "ground_state": {"method": "r²SCAN", "program": "dft", "energy_above_hull_meV_per_atom": 0, "magnetic_order": "none"}, "notes_on_the_results": {"notes": ["At Sr1, Sr2, Si1, Si2, Si3 and Si4, a coarser mesh of k-points may change the gradient by up to a quarter, or by 0.04 × 10²¹ V/m² where it is small."]}, "run_times": {"this_property": ["r²SCAN single point with electric field gradients, 2 runs (36 atoms): 60 s (90 k-points) and 93 s (192 k-points) on 16 vCPUs (Intel Xeon)."]}}